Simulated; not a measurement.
{"formula": "Lu3Ni6Si2", "space_group": "Im-3m", "property": "Bader charges", "method": {"name": "r²SCAN, with Bader's analysis of the density", "program": "our DFT code", "known_error": "In our tests on over 100 crystals, our DFT code's and VASP's mean charges of an element differed by 0.01 e in the median, and by about 0.3 e at most, in perchlorates, where our DFT code's match a calculation with all the electrons."}, "notes": ["A Bader charge is not an oxidation state: in a salt it's usually smaller, and in an alloy it also counts how the atoms share the space.", "Our own script averages the atoms' charges, and gives any maximum of the density on a bond between two like atoms of a non-metal or metalloid to those atoms.", "Electrons between the atoms, as in an electride, count as an atom's unless the density has a maximum there."], "structure": {"cell": {"a": 8.59}, "sites": [["Lu", "12e", 0.286, 0, 0], ["Ni", "24h", 0, 0.3306, 0.3306], ["Si", "8c", 0.25, 0.25, 0.25]], "relaxed_in": "r²SCAN", "starting_structure": "a calculated one from the Materials Project"}, "values": {"mean_charges_e": {"Lu": 1.45, "Ni": -0.57, "Si": -0.38}, "mean_basin_volumes_Å3": {"Lu": 15.1, "Ni": 13.3, "Si": 16.1}, "electrons_outside_the_atoms_per_formula_unit": 0.15}, "ground_state": {"method": "r²SCAN", "program": "our DFT code", "energy_above_hull_meV_per_atom": 0, "magnetic_order": "none"}, "notes_on_the_results": {"notes": ["The density has maxima away from the nuclei, whose 0.15 electrons per formula unit belong to no atom."]}, "run_times": {"this_property": ["Our DFT code, r²SCAN single point with Bader charges (22 atoms, 7×7×7 k-mesh): 66 s on 4 vCPUs (AMD EPYC)."]}}